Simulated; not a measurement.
{"formula": "KOH·4H2O", "space_group": "P2_1/c", "property": "band gap", "method": {"name": "HSE06, without phonons or spin–orbit coupling, but for the values that name the coupling", "program": "dft"}, "notes": ["Coordinates of k are in the reciprocal axes of the conventional cell."], "structure": {"cell": {"a": 6.83, "b": 10.943, "c": 7.088, "beta": 98.21}, "sites": [["K", "4e", 0.0836, 0.1566, 0.1485], ["O", "4e", 0.0506, 0.0775, 0.7773], ["O", "4e", 0.1575, 0.6633, 0.0562], ["O", "4e", 0.3415, 0.1836, 0.4778], ["O", "4e", 0.3735, 0.6353, 0.5143], ["O", "4e", 0.4301, -0.0008, 0.717], ["H", "4e", 0.0298, 0.6027, 0.8426], ["H", "4e", 0.1789, 0.0552, 0.7431], ["H", "4e", 0.2393, 0.7364, 0.0458], ["H", "4e", 0.2535, 0.5998, 0.1094], ["H", "4e", 0.3849, 0.12, 0.5757], ["H", "4e", 0.4471, 0.2451, 0.4866], ["H", "4e", 0.3928, 0.5871, 0.3983], ["H", "4e", 0.4388, 0.585, 0.6239], ["H", "4e", 0.4767, 0.0483, 0.344]], "relaxed_in": "r²SCAN+rVV10", "starting_structure": "a measured one from the Crystallography Open Database"}, "values": {"band_gap_eV": 6.67, "gap_type": "indirect", "valence_top_at": "zone-boundary point k = (0, 0.5, 0.5)", "conduction_bottom_at": "Γ", "least_direct_gap_eV": 6.73, "least_direct_gap_at": "Γ", "band_gap_with_spin_orbit_eV": 6.67}, "ground_state": {"method": "r²SCAN+rVV10", "program": "dft", "energy_above_hull_meV_per_atom": 0, "band_gap_eV": 5.37, "magnetic_order": "none"}, "notes_on_the_results": {"notes": ["Spin–orbit coupling doesn't change the gap in r²SCAN on this structure, and so is taken not to change HSE06's.", "The remaining notes are on the crystal's structure and ground state.", "Its volume ends 6% smaller than in the measured structure from which it began. The calculation leaves out thermal and zero-point expansion."], "on_the_method": {"known_error": "In our tests on 19 crystals other than halides to which it gave over 6 eV, HSE06 missed the measured gap, mostly an edge of absorption, by 0.65 eV on average, and was usually too narrow."}}, "run_times": {"this_property": ["HSE06 single point with band energies (60 atoms, 12 k-points, bands at 6 k-points): 35 s on 16 vCPUs (AMD EPYC).", "r²SCAN single point, 2 runs (60 atoms): 9 s (24 k-points) and 17 s (84 k-points) on 16 vCPUs (AMD EPYC).", "r²SCAN single point with band energies, 2 runs (60 atoms, 24 k-points): 15 s (bands at 31 k-points) and 68 s (bands at 70 k-points) on 16 vCPUs (AMD EPYC).", "r²SCAN+SOC single point with band energies (60 atoms, 24 k-points, with a search for the band edges over many further k-points): 28 s on 16 vCPUs (AMD EPYC).", "Together these used 46 vCPU-minutes.", "Of these, the runs added for a study of the band edges with spin–orbit coupling (methods run: r²SCAN, r²SCAN+SOC) used 37 vCPU-minutes.", "A calculation may also rest on runs that weren't added for it."]}}